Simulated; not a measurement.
{"formula": "Ce2PuO4Se", "space_group": "P4/mmm", "property": "relaxed structure and formation energy", "method": {"name": "r²SCAN+U (U = 1 eV on Ce and 1 eV on Pu)", "program": "dft", "known_error": "On 18 oxides and halides of Np and Pu in our tests, each left out of the fit of its elements' energies, it missed measured formation enthalpies by 0.04 eV per atom on average, but, partly against estimated enthalpies, it put some halides 0.05 to 0.27 too low."}, "notes": ["A learned potential took the relaxation's first steps, and DFT finished it. No distortion of lower symmetry was looked for, except any that an order of spins or orbitals brings, so the crystal may be unstable against one.", "The values with spin–orbit coupling rest on a further run, with no atom moved and the spins started along c. All the others leave it out.", "The hull is built from a list of measured and predicted phases of these elements, in the same method. Most of those were relaxed by a learned potential and then loosely by DFT, which in a few left the potential's cell as it was.", "The energies of the metals with a U, and of O₂, F₂ and Cl₂, each have a shift that is fitted to measured formation enthalpies.", "The density takes Pu's mass number as 244.", "Our list of phases has no other structure of this formula, so none was compared.", "The moments on plutonium are the spins alone, without the orbital moment, which opposes the spin and is usually as large or larger. The real moments on plutonium, and their order, may be quite different, or they may vanish.", "Plutonium has no stable isotope, so this crystal is radioactive.", "Its gap is called direct or indirect in the zone of the magnetic cell, which is twice as large as the crystal's primitive cell and folds its bands.", "The formation energy isn't corrected for spin–orbit coupling.", "In our tests on UO₂, CeO₂ and CeF₃, the gap in r²SCAN+U was about 1 to 3 eV too narrow (against the measured gaps in Chen and Kaltsoyannis, J. Phys. Chem. C 126, 11426, 2022; Lukens et al., Chemical Science, 2023; and Itoh et al., Journal of Luminescence, 2009).", "r²SCAN+U can choose the wrong magnetic order, or give one to a crystal that really has none."], "caution": "Some of these results are doubtful; see the notes after them.", "values": {"formation_energy_eV_per_atom": -3.492, "energy_above_hull_meV_per_atom": 5, "band_gap_eV": 0.18, "gap_is_direct": false, "least_direct_gap_eV": 0.24, "density_g_per_cm3": 8.01, "volume_Å3_per_atom": 17.3, "magnetic_order": "antiferromagnetic", "kind_of_order_is_decided_in_this_method": true, "net_moment_μB_per_formula_unit": 0.0, "band_gap_with_spin_orbit_eV": 0.18, "dimensions_of_bonding": 3, "is_polar": false, "nearest_neighbours_Å": {"Ce–O": 2.31, "Pu–O": 2.38, "Ce–Se": 3.38}, "neighbours": {"Ce": "4 O at 2.31 Å, 4 Se at 3.38 Å, 4 Pu at 3.78 Å and 5 Ce (1 at 3.86 and 4 at 3.92 Å) [CeO₄Se₄ square antiprism]", "Pu": "8 O at 2.38 Å [PuO₈ cube]", "O": "2 Ce at 2.31 Å and 2 Pu at 2.38 Å", "Se": "8 Ce at 3.38 Å"}, "shortest_distances_of_other_pairs_Å": {"Pu–Pu": 3.92}, "lowest_mixture_of_other_formulas": [{"formula": "Ce2O2Se", "space_group": "P-3m1", "share_of_atoms": 0.625, "formation_energy_eV_per_atom": -3.429, "structure_is_from": "the Materials Project"}, {"formula": "PuO2", "space_group": "Fm-3m", "share_of_atoms": 0.375, "formation_energy_eV_per_atom": -3.613, "structure_is_from": "the Materials Project"}], "energy_above_that_mixture_meV_per_atom": 5}, "structure": {"cell": {"a": 3.92, "c": 9.007}, "sites": [["Ce", "2g", 0, 0, 0.2855], ["Pu", "1c", 0.5, 0.5, 0], ["O", "4i", 0, 0.5, 0.1498], ["Se", "1d", 0.5, 0.5, 0.5]], "relaxed_in": "r²SCAN+U (U = 1 eV on Ce and 1 eV on Pu)", "before_relaxation": {"source": "a calculated one from the Alexandria database", "space_group": "P4/mmm", "cell": {"a": 3.914, "c": 8.956}, "sites": [["Ce", "2g", 0, 0, 0.284], ["Pu", "1c", 0.5, 0.5, 0], ["O", "4i", 0, 0.5, 0.156], ["Se", "1d", 0.5, 0.5, 0.5]]}}, "notes_on_the_results": {"notes": ["Through its 4 O and 4 Se, Ce shares faces with 5 Ce, edges with 4 Ce and 4 Pu, and corners with 8 Ce. Through its 8 O, Pu shares edges with 8 Ce and 4 Pu.", "The formation energy is relative to Ce's fitted energy, Pu's fitted energy, O₂'s fitted energy and trigonal Se.", "The relaxed crystal is itself among the listed phases, one from Alexandria.", "An order of the f orbitals strains the crystal by up to 1.0% and shifts atoms by up to 0.06 Å, which is averaged out in the structure that is given. Before that averaging, Ce has 4 O (1 at 2.29, 1 at 2.30 and 2 at 2.33 Å).", "Occupations of the f shells' natural orbitals, out of 1 for each spin, with U = 1 eV on Ce and 1 eV on Pu: Ce, majority 0.89, 0.04, 0.03 × 2, 0.02, 0.01 × 2 and minority 0.03, 0.02 × 3, 0.01 × 3; Pu, majority 0.99 × 4, 0.29, 0.18, 0.08 and minority 0.13, 0.05 × 2, 0.04, 0.03 × 3. These 5f orbitals are found without spin–orbit coupling, which would mix them, so the real states are combinations of them.", "The electrons with a U may settle in several states, and this is the lowest that a search found in this cell. The orbitals with a U have less symmetry than the starting structure, and the atoms were free to follow. An order of f orbitals can distort a crystal far more here than it really does. The moment on Ce is the spin alone, without the orbital moment, which opposes the spin and is usually larger.", "Spin–orbit coupling changes the gap by at most a third, and on average narrows the direct gaps by under a third of the least one, so the bands are taken not to be inverted by it."]}, "run_times": {"relaxation_and_ground_state": ["The learned potential PET-OMat, first guess at the structure, which DFT may not use (8 atoms): 7 s on 4 vCPUs (AMD EPYC).", "r²SCAN+U single point, 15 runs (spin-polarised): from 40 s (8 atoms, 72 k-points) to 7.5 min (16 atoms, 24 k-points, light settings) on 4 vCPUs, summing to 38 min.", "r²SCAN+U single point, 14 runs (16 atoms, spin-polarised, light settings): from 37 s (112 k-points) to 6.5 min (100 k-points) on 16 vCPUs, summing to 29 min.", "r²SCAN+U search for the lowest filling of the orbitals, 3 runs (spin-polarised, light settings): from 2.4 min (8 atoms, 16 k-points) to 6.9 min (16 atoms, 12 k-points) on 4 vCPUs (Intel Xeon), summing to 12 min.", "r²SCAN+U relaxation, 7 runs (spin-polarised): from 2.6 min (8 atoms, 280 k-points, 7 steps) to 34 min (16 atoms, 64 k-points, 18 steps) on 16 vCPUs, summing to 74 min.", "r²SCAN+U relaxation, 2 runs (16 atoms, 384 k-points, spin-polarised): 16 min (2 steps) and 2.6 h (12 steps) on 32 vCPUs (Intel Xeon).", "r²SCAN+U single point, with its SCF unconverged, 2 runs (16 atoms, spin-polarised, light settings): 2.1 min (100 k-points) and 2.4 min (112 k-points) on 16 vCPUs (Intel Xeon).", "r²SCAN+U relaxation, with its SCF unconverged, 4 runs (16 atoms, spin-polarised): from 86 s (64 k-points) to 14 min (384 k-points) on 16 vCPUs (Intel Xeon), summing to 25 min.", "r²SCAN+U single point with band energies, 4 runs (16 atoms, spin-polarised): from 61 s (48 k-points, bands at 16 k-points) to 6.0 min (384 k-points, bands at 15 k-points) on 16 vCPUs, summing to 14 min.", "r²SCAN+U+SOC single point with band energies, 2 runs (16 atoms, 48 k-points): 12 min (bands at 16 k-points) and 53 min (with a search for the band edges over many further k-points) on 16 vCPUs (Intel Xeon).", "Together these used 153 vCPU-hours."]}}